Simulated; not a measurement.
{"formula": "CaIn2", "space_group": "P6_3/mmc", "property": "phonon spectrum", "method": {"name": "harmonic phonons by finite displacements in r²SCAN", "program": "The DFT code for the forces and phonopy 4.13 for the interpolation, with our own scripts for the force constants and sums", "known_error": "In our tests on crystals that r²SCAN makes metals without moments, the entropy at 298 K was typically 2% from the measured one and at worst 13% too low (13 crystals), the highest optical frequency at Γ, without any longitudinal shift, typically 4% and at worst 14% (14), and the zone's boundary wasn't tested."}, "notes": ["The force constants are from frozen waves at 8 distinct wavevectors, on a superlattice that is at least 15 Å across.", "The electrons are smeared by 0.15 eV, which weakens any anomaly that comes from the Fermi surface.", "The sums over the modes are given whether or not the crystal survives to each temperature, and leave out anharmonicity, thermal expansion and the electrons' part.", "The k-points can move a metal's low modes far: in our tests a denser mesh raised one by half in one metal, and made a large imaginary one real in another.", "An instability that the Fermi surface causes between the calculated wavevectors could be missed, as could a weak one to a uniform strain.", "The Debye temperature is that of a Debye spectrum with the same mean frequency, and can lie far from the usual one, which rests on the sound waves.", "The dispersion's lines are in the reciprocal axes of the conventional cell, and run from Γ up to the wave that doubles the primitive cell. A point with * is interpolated, which is least sure for the lowest branches, and can make a real mode imaginary."], "caution": "The crystal's structure or ground state is in some doubt; see the notes after the results.", "structure": {"cell": {"a": 4.899, "c": 7.804}, "sites": [["Ca", "2b", 0, 0, 0.25], ["In", "4f", "1/3", "2/3", 0.0498]], "relaxed_in": "r²SCAN", "starting_structure": "a calculated one from the Materials Project"}, "values": {"has_imaginary_modes": false, "highest_frequency_cm-1": 192, "optical_frequencies_at_gamma_cm-1": [72, 72, 99, 105, 118, 124, 124, 133, 154, 154, 164, 164, 178, 178, 192], "frequencies_at_zone_boundary_cm-1": {"M": [45, 65, 70, 71, 77, 80, 99, 106, 118, 124, 129, 150, 153, 161, 171, 180, 181, 186], "A": [50, 50, 50, 50, 66, 66, 112, 112, 139, 139, 139, 139, 162, 162, 174, 174, 174, 174], "L": [59, 59, 63, 63, 81, 81, 113, 113, 125, 125, 126, 126, 168, 168, 175, 175, 179, 179]}, "dispersion_cm-1": {"(ζ, 0, 0)": {"ζ = 0": [0, 0, 0, 72, 72, 99, 105, 118, 124, 124, 133, 154, 154, 164, 164, 178, 178, 192], "ζ = 1/8*": [22, 25, 40, 73, 75, 96, 97, 116, 121, 129, 130, 154, 156, 164, 166, 178, 180, 187], "ζ = 1/4*": [37, 46, 71, 75, 76, 88, 96, 108, 114, 121, 135, 153, 156, 164, 167, 180, 181, 183], "ζ = 3/8*": [44, 61, 72, 72, 73, 91, 99, 108, 110, 117, 135, 152, 152, 162, 168, 179, 182, 186], "ζ = 1/2": [45, 65, 70, 71, 77, 80, 99, 106, 118, 124, 129, 150, 153, 161, 171, 180, 181, 186]}, "(ζ, ζ, 0)": {"ζ = 0": [0, 0, 0, 72, 72, 99, 105, 118, 124, 124, 133, 154, 154, 164, 164, 178, 178, 192], "ζ = 1/6": [46, 52, 74, 75, 75, 81, 98, 106, 121, 123, 127, 147, 157, 165, 169, 180, 181, 185], "ζ = 1/4*": [64, 66, 68, 72, 76, 76, 104, 109, 112, 124, 136, 138, 150, 168, 169, 179, 183, 185], "ζ = 1/3": [64, 71, 71, 75, 75, 80, 98, 98, 124, 124, 126, 143, 150, 170, 170, 178, 178, 188], "ζ = 1/2": [45, 65, 70, 71, 77, 80, 99, 106, 118, 124, 129, 150, 153, 161, 171, 180, 181, 186]}, "(0, 0, ζ)": {"ζ = 0": [0, 0, 0, 72, 72, 99, 105, 118, 124, 124, 133, 154, 154, 164, 164, 178, 178, 192], "ζ = 1/8*": [14, 14, 18, 70, 70, 95, 106, 118, 126, 126, 136, 153, 153, 166, 166, 178, 178, 190], "ζ = 1/4*": [27, 27, 35, 66, 66, 88, 108, 116, 129, 129, 142, 149, 149, 168, 168, 177, 177, 183], "ζ = 3/8*": [39, 39, 52, 59, 59, 79, 110, 114, 133, 133, 144, 144, 151, 171, 171, 174, 175, 175], "ζ = 1/2": [50, 50, 50, 50, 66, 66, 112, 112, 139, 139, 139, 139, 162, 162, 174, 174, 174, 174]}}, "density_of_states": {"bin_width_cm-1": 10, "percent_of_modes": [0, 0, 0, 1, 2, 5, 10, 7, 6, 4, 7, 6, 6, 7, 4, 5, 8, 14, 7, 0]}, "mean_frequency_cm-1": 120, "mean_frequency_by_element_cm-1": {"Ca": 151, "In": 105}, "debye_temperature_of_the_mean_frequency_K": 231, "widest_gap_cm-1": 0, "zero_point_energy_meV_per_atom": 22.4, "vibrational_free_energy_meV_per_atom": {"50 K": 21, "100 K": 16, "200 K": -10, "298 K": -47, "600 K": -205, "1000 K": -475}, "vibrational_entropy_J_per_K_mol_atoms": {"50 K": 5.9, "100 K": 16.5, "200 K": 31.5, "298 K": 41.0, "600 K": 58.1, "1000 K": 70.8}, "isochoric_heat_capacity_J_per_K_mol_atoms": {"50 K": 10.9, "100 K": 19.3, "200 K": 23.3, "298 K": 24.2, "600 K": 24.7, "1000 K": 24.9}, "isochoric_specific_heat_at_298_K_J_per_g_K": 0.269, "mean_on_site_force_constant_N_per_m": {"Ca": 57, "In": 86}, "rms_displacement_along_one_axis_at_298_K_Å": {"Ca": 0.11, "In": 0.1}, "rms_displacement_along_one_axis_at_0_K_Å": {"Ca": 0.055, "In": 0.041}, "rms_displacement_by_axis_at_298_K_Å": {"Ca": {"c": 0.108, "perpendicular to c": 0.111}, "In": {"c": 0.108, "perpendicular to c": 0.096}}}, "ground_state": {"method": "r²SCAN", "program": "dft", "energy_above_hull_meV_per_atom": 0, "magnetic_order": "none"}, "notes_on_the_results": {"notes": ["The zone's boundary is listed only where a wave doubles the cell. The softest mode there has 89% of its kinetic energy on In and 11% on Ca, and moves the atoms mostly perpendicular to c. In moves furthest.", "The spectrum has no gap wider than 6 cm⁻¹.", "The remaining notes are on the crystal's structure and ground state.", "Learned potentials relaxed some other structures of this formula and put them higher, and DFT didn't calculate them, so one may still be lower."]}, "run_times": {"this_property": ["r²SCAN single point (6 atoms, 864 k-points): 16 s on 4 vCPUs (AMD EPYC).", "r²SCAN single point, 21 runs: from 24 s (6 atoms, 864 k-points) to 3.5 min (36 atoms, 144 k-points) on 16 vCPUs (AMD EPYC), summing to 33 min.", "phonopy, phonon spectrum and thermal properties from given force constants (6 atoms): 2 s on 4 vCPUs (AMD EPYC).", "phonopy, phonon density of states from given force constants (6 atoms): 1 s on 4 vCPUs (AMD EPYC).", "phonopy, phonon dispersion from given force constants (6 atoms): 2 s on 4 vCPUs (AMD EPYC).", "Together these used 8.8 vCPU-hours."]}}